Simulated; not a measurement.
{"formula": "LaP3O9·3H2O", "space_group": "P-6", "property": "lattice thermal conductivity", "of": {"temperature_K": 300}, "method": {"name": "harmonic phonons by finite displacements in r²SCAN", "program": "Our DFT code for the forces and phonopy 4.13 for the interpolation, with our own scripts for the force constants and sums", "known_error": "In our tests of r²SCAN, 11 of 136 crystals with a measured structure had an imaginary mode, and in 7 crystals whose lowest mode was at 20i to 73i cm⁻¹, VASP's lay within 9 cm⁻¹ of it."}, "notes": ["The remaining notes are on the crystal's structure and ground state.", "The gap in r²SCAN is typically 20 to 30% too narrow, by our tests."], "caution": "Some of these results are doubtful; see the notes after them.", "values": {"conductivity_W_per_m_K": null}, "structure": {"cell": {"a": 6.699, "c": 6.183}, "sites": [["La", "1a", 0, 0, 0], ["H", "6l", 0.0411, 0.497, 0.1233], ["P", "3k", 0.3877, 0.2807, 0.5], ["O", "3j", 0.0335, 0.4043, 0], ["O", "3k", 0.476, 0.0988, 0.5], ["O", "6l", 0.2687, 0.2636, 0.2921]], "relaxed_in": "r²SCAN", "starting_structure": "a measured one from the Crystallography Open Database"}, "ground_state": {"method": "r²SCAN", "program": "our DFT code", "energy_above_hull_meV_per_atom": 32, "magnetic_order": "none"}, "notes_on_the_results": {"notes": ["No conductivity was calculated, since the Boltzmann equation needs every phonon to be real.", "There are imaginary modes at 1 of the 4 wavevectors that were calculated. The lowest calculated mode is 40i cm⁻¹ at M. It has 93% of its kinetic energy on O. H moves furthest. So the crystal would distort at 0 K, unless zero-point motion prevents it. Heat can make such a structure stable, which harmonic phonons can't show."]}, "run_times": {"this_property": ["Our DFT code, r²SCAN single point, 27 runs (22 atoms, 48 k-points): 10 to 18 s each on 4 vCPUs (AMD EPYC), summing to 7.0 min.", "Our DFT code, r²SCAN single point, 84 runs (44 atoms, 24 k-points): 7 to 16 s each on 16 vCPUs (AMD EPYC), summing to 17 min.", "Our DFT code, r²SCAN DFPT permittivity and Born charges with their ground state (22 atoms, 4×4×4 k-mesh, further k-points of its own for the field's response): 10 s on 16 vCPUs (AMD EPYC).", "phonopy, phonon spectrum and thermal properties from given force constants (22 atoms): 8 s on 4 vCPUs (AMD EPYC).", "phonopy, phonon density of states from given force constants (22 atoms): 4 s on 4 vCPUs (AMD EPYC).", "Together these used 5.0 vCPU-hours."]}}